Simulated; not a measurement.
{"what": "Decomposition of MoOCl3 in the gas", "formula": "MoOCl3", "about": "The first step by which one uncharged molecule falls into two, in the gas, which competes with atomic layer deposition. Routes of several steps, chains of radicals, reactions between molecules and those on surfaces weren't searched, and any of them can be far faster. The molecule is a precursor, a co-reactant or a possible by-product of a cycle that deposits a conductor, and may never have been made. Formulas show which atoms are joined, and no multiple bonds.", "method": {"program": "The DFT code, in Gaussian basis sets, with all electrons and scalar relativity (X2C), but for the values that are marked as in plane waves.", "search": "The learned potential OrbMol-v2 searched each species' shapes, conformers and spins. It also ranked the breaking of every bond outside a ring, and the usual eliminations, in which an atom or group moves through a ring of up to six to another that then leaves. It sought the saddles of up to six with low products. DFT followed the loss of each ligand from a metal, and what the potential found likeliest of the rest. Retro-ene steps, those that break two bonds of a ring, and most within one alkyl group weren't searched.", "structures": "The lowest few forms of each low spin, and the saddles, were relaxed in PBE0-D3(BJ), which also gave the harmonic vibrations. That used x2c-TZVPPall on C and H, and the energies' basis on other atoms.", "energies": "Single points on those structures, each with a search for lower electronic states, in x2c-TZVPPall (quadruple zeta from K on) with added diffuse functions, and with no counterpoise correction. Open shells are unrestricted, and so is a singlet where that lowers it. Each species has the spin that is lowest in ωB97M-V, which is the main method, and a saddle has the molecule's. ωB97M(2) is a double hybrid, which can fail badly for a partly filled d shell.", "CCSD(T)": "On restricted Hartree–Fock orbitals, in x2c-TZVPPall, plus MP2's change on going to x2c-QZVPPall with added diffuse functions. Hf to Hg instead have cc-pwCVTZ-PP and cc-pwCVQZ-PP, with core potentials. The valence is correlated, with any shells just under it. It isn't extrapolated to a complete basis.", "plane_waves": "Four functionals that are used on metals' surfaces are shown for comparison, and enter no rate. They are PAW single points on the same structures and spins, with 10 Å or more between periodic images, and cutoffs centred on 510 or 570 eV. RPBE has no dispersion, and optB88-vdW is close kin to rev-vdW-DF2, so their agreement shows little.", "thermal_terms": "An ideal gas of rigid rotors with unscaled harmonic vibrations, in one conformer. The entropy of modes under about 100 cm⁻¹ is damped by Grimme's formula. All the methods share these terms, and the spin–orbit shift.", "charges_and_bond_orders": "Intrinsic charges come from the DFT code's own form of intrinsic atomic orbitals, and bond orders are Wiberg–Mayer indices in similar orbitals.", "rates": "A channel with a saddle has transition-state theory's rate, with no tunnelling. One without is a rough ceiling, as no path was calculated: the equilibrium constant, times the rate at which its products would rejoin at every collision of hard spheres 5 Å across. That ceiling and kT/h cap every channel. A barrier to rejoining, a change of spin or the need to line up can make the real rate lower by powers of ten. Each is then slowed to 100 Pa of N2 by Lindemann and Hinshelwood's formula, with strong collisions and harmonic states. They're forward rates alone, and an error of 10 kJ/mol changes one 8-fold at 300 °C. The shared entropies' error can be tenfold too, and isn't in the spread."}, "check_against_measurements": "On 30 measured transition metals' bond enthalpies (nearly all to F, Cl or methyl, and none of them to Zr or Hf), ωB97M-V is off by a mean of 18 kJ/mol (4.8%), and passes the marks that were set beforehand. On 19 measured enthalpies of splitting dimers (halides of Li, Na, K, Al, Ga, In, Sn and Fe, and Al2Me6), ωB97M-V is off by a mean of 5 kJ/mol (3.1%), and passes the marks that were set beforehand. Its cases on iron's chlorides hadn't all given a value. Against 5 measured rates of silanes' and aluminium alkyls' eliminations at high pressure, the rates were off by a mean factor of 18.1 in ωB97M-V, 19.8 in PBE0-D3(BJ) and 86.0 in r²SCAN-D4. As free-energy barriers, in ωB97M-V, 8 differences between them of over 0.2 eV (0.68 on average) were 29% off, and 100% had the right sign. So ωB97M-V missed our pass mark (tenfold, with differences under 50% off and 85% right in sign). No transition metal's rate was checked, nor the slowing at low pressure.", "searched": {"starts_of_the_molecule": 20, "channels_ranked_by_the_learned_potential": 3, "saddles_sought": 0, "saddles_that_it_found": 0}, "doubts": ["Some of these results are doubtful; see the notes after them."], "channels": [{"reaction": "MoOCl3 → MoOCl2 + Cl", "how": "a ligand leaves the metal", "products_less_the_molecule": {"enthalpy_at_298_K_kJ_per_mol": {"ωB97M-V": 314.5, "PBE0-D3(BJ)": 325.8, "r²SCAN-D4": 348.3, "ωB97M(2)": 325.2, "CCSD(T)": 312.8}, "agreement": "They agree on its sign, and span 36 kJ/mol, or 11% of ωB97M-V's.", "the_same_in_plane_waves": {"rev-vdW-DF2": 357.3, "r²SCAN+rVV10": 351.5, "optB88-vdW": 352.7, "RPBE": 322.2}, "spin–orbit_shift_within_those_kJ_per_mol (self-consistent two-component PBE0's)": -3.7, "PBE0-D3(BJ)_entropy_at_298_K_and_1_bar_J_per_mol_K": 128}, "ceiling_on_the_forward_rate_at_300_°C": {"log10_per_s_in_100_Pa_of_N2": {"ωB97M-V": -13.0, "PBE0-D3(BJ)": -13.9, "r²SCAN-D4": -15.8, "ωB97M(2)": -13.9, "CCSD(T)": -12.8}, "in_ωB97M-V": {"at_high_pressure": {"log10_per_s": -12.1, "Arrhenius_energy_kJ_per_mol": 314, "log10_of_the_prefactor_per_s": 16.6}, "log10_of_the_share_of_10_Pa_of_this_reactant_that_this_step_alone_would_split_at_equilibrium": -8.9}}}, {"reaction": "MoOCl3 → MoCl3 + O", "how": "a ligand leaves the metal", "products_less_the_molecule": {"enthalpy_at_298_K_kJ_per_mol": {"ωB97M-V": 565.7, "PBE0-D3(BJ)": 567.3, "r²SCAN-D4": 613.4, "ωB97M(2)": 612.1, "CCSD(T)": 586.4}, "agreement": "They agree on its sign, and span 48 kJ/mol, or 8% of ωB97M-V's.", "the_same_in_plane_waves": {"rev-vdW-DF2": 668.6, "r²SCAN+rVV10": 618.2, "optB88-vdW": 657.5, "RPBE": 615.8}, "spin–orbit_shift_within_those_kJ_per_mol (self-consistent two-component PBE0's)": -1.0, "PBE0-D3(BJ)_entropy_at_298_K_and_1_bar_J_per_mol_K": 131}, "ceiling_on_the_forward_rate_at_300_°C": {"log10_per_s_in_100_Pa_of_N2": {"ωB97M-V": -34.8, "PBE0-D3(BJ)": -34.9, "r²SCAN-D4": -39.1, "ωB97M(2)": -39.0, "CCSD(T)": -36.6}, "in_ωB97M-V": {"at_high_pressure": {"log10_per_s": -34.7, "Arrhenius_energy_kJ_per_mol": 564, "log10_of_the_prefactor_per_s": 16.7}, "log10_of_the_share_of_10_Pa_of_this_reactant_that_this_step_alone_would_split_at_equilibrium": -20.3}}}], "oligomers": {"Mo2O2Cl6 → 2 MoOCl3": {"enthalpy_at_298_K_kJ_per_mol": {"ωB97M-V": 112.3, "PBE0-D3(BJ)": 110.7, "r²SCAN-D4": 101.0, "ωB97M(2)": 127.1, "CCSD(T)": 121.3}, "agreement": "They agree on its sign, and span 26 kJ/mol, or 23% of ωB97M-V's.", "the_same_in_plane_waves": {"rev-vdW-DF2": 90.1, "r²SCAN+rVV10": 106.9, "optB88-vdW": 92.6, "RPBE": 36.9}, "spin–orbit_shift_within_those_kJ_per_mol (self-consistent two-component PBE0's)": -0.4, "PBE0-D3(BJ)_entropy_at_298_K_and_1_bar_J_per_mol_K": 217}, "log10_of_the_share_of_formula_units_that_are_single_in_10_Pa": {"100 °C": {"ωB97M-V": -0.5, "PBE0-D3(BJ)": -0.4, "r²SCAN-D4": 0.0, "ωB97M(2)": -1.5, "CCSD(T)": -1.1}, "200 °C": {"ωB97M-V": 0.0, "PBE0-D3(BJ)": 0.0, "r²SCAN-D4": 0.0, "ωB97M(2)": 0.0, "CCSD(T)": 0.0}, "300 °C": {"ωB97M-V": 0.0, "PBE0-D3(BJ)": 0.0, "r²SCAN-D4": 0.0, "ωB97M(2)": 0.0, "CCSD(T)": 0.0}, "400 °C": {"ωB97M-V": 0.0, "PBE0-D3(BJ)": 0.0, "r²SCAN-D4": 0.0, "ωB97M(2)": 0.0, "CCSD(T)": 0.0}}}, "these_channels_together": {"conditions": "10 Pa of the vapour in 100 Pa of N2. In ωB97M-V at 300 °C the fastest is MoOCl3 → MoOCl2 + Cl, which has only a ceiling. Each channel is weighted by the share of the formula units that are in its reactant.", "fastest_of_them_at_300_°C": "the same in every method", "log10_of_the_ceiling_on_the_forward_rate_per_s": {"100 °C": {"ωB97M-V": -28.1, "PBE0-D3(BJ)": -29.6, "r²SCAN-D4": -32.3, "ωB97M(2)": -30.6, "CCSD(T)": -28.5}, "200 °C": {"ωB97M-V": -18.7, "PBE0-D3(BJ)": -19.8, "r²SCAN-D4": -22.2, "ωB97M(2)": -19.8, "CCSD(T)": -18.5}, "300 °C": {"ωB97M-V": -13.0, "PBE0-D3(BJ)": -13.9, "r²SCAN-D4": -15.8, "ωB97M(2)": -13.9, "CCSD(T)": -12.8}, "400 °C": {"ωB97M-V": -9.1, "PBE0-D3(BJ)": -9.9, "r²SCAN-D4": -11.4, "ωB97M(2)": -9.8, "CCSD(T)": -9.0}}, "spread_across_methods_in_powers_of_ten": {"100 °C": 4.2, "200 °C": 3.7, "300 °C": 2.9, "400 °C": 2.4}, "°C_at_which_the_ceiling_on_the_forward_rate_reaches_0.01_per_s": {"ωB97M-V": 745, "PBE0-D3(BJ)": 780, "r²SCAN-D4": "over 800", "ωB97M(2)": 775, "CCSD(T)": 740}, "°C_at_which_MoOCl3 → MoOCl2 + Cl_alone_would_split_1%_of_10_Pa_of_its_reactant_at_equilibrium": {"ωB97M-V": "over 800", "PBE0-D3(BJ)": "over 800", "r²SCAN-D4": "over 800", "ωB97M(2)": "over 800", "CCSD(T)": "over 800"}}, "species": [{"species": "MoOCl3", "spin_in_ωB97M-V": "doublet", "spins_relaxed_in_DFT": ["doublet"], "in_PBE0-D3(BJ)": {"ligands": [{"ligand": "Cl", "count": 3, "distances_Å": {"Mo–Cl": [2.248]}, "summed_bond_order": 0.91, "intrinsic_charge_e": -0.33}, {"ligand": "O", "count": 1, "distances_Å": {"Mo–O": [1.642]}, "summed_bond_order": 2.01, "intrinsic_charge_e": -0.41}], "centre's_charge_e": {"intrinsic": 1.36, "Bader": 2.18}, "dipole_moment_D": 0.85, "highest_filled_level_eV": -7.22, "orbital_gap_eV": 2.99, "zero_point_energy_kJ_per_mol": 18.0, "entropy_at_298_K_J_per_mol_K": 374, "atoms_Å": "Mo 0.000 0.000 0.000; Cl 0.190 -0.244 2.227; Cl 1.931 1.005 -0.549; Cl -1.537 1.509 -0.643; O 0.019 -1.398 -0.861"}}, {"species": "Mo2O2Cl6", "spin_in_ωB97M-V": "triplet", "spins_relaxed_in_DFT": ["singlet", "triplet"], "other_low_spins'_electronic_energies_over_it_kJ_per_mol": {"broken-symmetry singlet": {"ωB97M-V": 0.5, "PBE0-D3(BJ)": 0.4, "r²SCAN-D4": 0.5, "ωB97M(2)": 0.4}}, "in_PBE0-D3(BJ)": {"ligands": [{"ligand": "Cl, bridging", "count": 2, "distances_Å": {"Mo–Cl": [2.454, 2.455]}, "summed_bond_order": 0.92, "intrinsic_charge_e": -0.31}, {"ligand": "Cl", "count": 4, "distances_Å": {"Mo–Cl": [2.27]}, "summed_bond_order": 0.88, "intrinsic_charge_e": -0.33}, {"ligand": "O", "count": 2, "distances_Å": {"Mo–O": [1.629]}, "summed_bond_order": 2.1, "intrinsic_charge_e": -0.35}], "distances_from_the_first_centre_to_the_others_Å": [3.682], "first_centre's_charge_e": {"intrinsic": 1.32, "Bader": 2.19}, "atoms_Å": "Mo 0.000 0.000 0.000; Cl -0.155 0.298 2.432; Cl -1.684 -1.500 0.261; Cl -0.782 0.657 -2.027; O 1.367 -0.847 -0.261; Mo 1.411 2.180 2.610; Cl 0.696 2.339 0.267; Cl 1.658 4.434 2.494; Cl 0.760 2.273 4.783; O 2.903 1.524 2.578"}}, {"species": "MoOCl2", "spin_in_ωB97M-V": "triplet", "spins_relaxed_in_DFT": ["singlet", "triplet"], "other_low_spins'_electronic_energies_over_it_kJ_per_mol": {"broken-symmetry singlet": {"ωB97M-V": 25.7, "PBE0-D3(BJ)": 27.3, "r²SCAN-D4": 17.3, "ωB97M(2)": 27.6}}, "in_PBE0-D3(BJ)": {"ligands": [{"ligand": "Cl", "count": 2, "distances_Å": {"Mo–Cl": [2.269]}, "summed_bond_order": 0.84, "intrinsic_charge_e": -0.41}, {"ligand": "O", "count": 1, "distances_Å": {"Mo–O": [1.641]}, "summed_bond_order": 2.09, "intrinsic_charge_e": -0.42}], "centre's_charge_e": {"intrinsic": 1.24, "Bader": 1.89}, "atoms_Å": "Mo 0.000 0.000 0.000; Cl 0.460 1.090 1.936; Cl -2.147 -0.151 -0.717; O 1.213 -0.675 -0.875"}}, {"species": "Cl", "spin_in_ωB97M-V": "doublet"}, {"species": "MoCl3", "spin_in_ωB97M-V": "quartet", "spins_relaxed_in_DFT": ["doublet", "quartet"], "other_low_spins'_electronic_energies_over_it_kJ_per_mol": {"broken-symmetry doublet": {"ωB97M-V": 62.2, "PBE0-D3(BJ)": 64.0, "r²SCAN-D4": 52.4, "ωB97M(2)": 66.1}}, "in_PBE0-D3(BJ)": {"ligands": [{"ligand": "Cl", "count": 3, "distances_Å": {"Mo–Cl": [2.239]}, "summed_bond_order": 0.98, "intrinsic_charge_e": -0.34}], "centre's_charge_e": {"intrinsic": 1.01, "Bader": 1.56}, "atoms_Å": "Mo 0.000 0.000 0.000; Cl 1.744 0.842 -1.123; Cl 0.142 -2.034 0.924; Cl -1.884 1.192 0.201"}}, {"species": "O", "spin_in_ωB97M-V": "triplet", "other_low_spins'_electronic_energies_over_it_kJ_per_mol": {"broken-symmetry singlet": {"ωB97M-V": 85.8, "PBE0-D3(BJ)": 72.3, "r²SCAN-D4": 61.5, "ωB97M(2)": 87.5}}}], "relaxed_again_in_plane_waves": {"method": "From the same search, relaxed in rev-vdW-DF2 with the spin held, and with vibrations by finite differences. Its entropy is harmonic, at 1 bar, with softer modes raised to 50 cm⁻¹.", "species": [{"species": "MoOCl3", "in_rev-vdW-DF2": {"spin": "doublet", "entropy_at_298_K_J_per_mol_K": 383, "wavenumbers_cm⁻¹_(imaginary_as_negative)": "30 100 129 136 223 389 416 420 1003"}}, {"species": "Mo2O2Cl6", "in_rev-vdW-DF2": {"spin": "singlet", "entropy_at_298_K_J_per_mol_K": 545, "wavenumbers_cm⁻¹_(imaginary_as_negative)": "11 28 59 85 94 109 125 141 152 154 210 211 216 225 254 283 305 316 387 394 399 403 1019 1027"}, "other_low_spins'_electronic_energies_over_it_kJ_per_mol": {"triplet": {"rev-vdW-DF2": 0.6, "r²SCAN+rVV10": -0.7, "optB88-vdW": 0.2, "RPBE": -1.1}}}]}, "notes_on_the_results": {"doubts": ["The splitting of Mo2O2Cl6 isn't counted as decomposition. In ωB97M-V, 31.3% of the formula units in 10 Pa are single MoOCl3 at 100 °C, and 100% at 400 °C. The total lacks their reactions with each other, and the oligomers' own channels.", "In ωB97M-V the broken-symmetry singlet of Mo2O2Cl6 is only 0 kJ/mol higher, which is too little to be sure of its spin."]}, "run_times": ["search over shapes, conformers and spins, with the learned potential OrbMol-v2, 4 runs (4 to 10 atoms): 13 to 49 s each on 4 vCPUs (AMD EPYC, Intel Xeon).", "rev-vdW-DF2 relaxations and vibrations in plane waves, in the DFT code, 2 runs (5 to 10 atoms): 1,575 to 2,283 s each on 8 vCPUs (AMD EPYC).", "single points in four functionals in plane waves, in the DFT code, 9 runs (1 to 10 atoms): 57 to 276 s each on 8 vCPUs (AMD EPYC).", "PBE0-D3(BJ) relaxations and vibrations, in the DFT code, 5 runs (1 to 5 atoms): 5 to 1,477 s each on 4 vCPUs (AMD EPYC).", "single points in four functionals, with PBE0's charges and bond orders, in the DFT code, 8 runs (1 to 5 atoms): 4 to 151 s each on 4 vCPUs (AMD EPYC).", "survey of the ways to fall apart, with the learned potential OrbMol-v2 (5 atoms): 21 s on 4 vCPUs (AMD EPYC).", "PBE0 single points without and with spin–orbit coupling, in the DFT code, 5 runs (1 to 5 atoms): 3 to 46 s each on 4 vCPUs (AMD EPYC).", "CCSD(T) in a triple-zeta basis, and MP2 in a quadruple-zeta one, in the DFT code, 3 runs (4 to 5 atoms): 81 to 284 s each on 8 vCPUs (AMD EPYC).", "PBE0-D3(BJ) relaxations and vibrations, in the DFT code (10 atoms): 1,385 s on 16 vCPUs (AMD EPYC).", "single points in four functionals, with PBE0's charges and bond orders, in the DFT code, 2 runs (10 atoms): 155 to 220 s each on 8 vCPUs (AMD EPYC).", "PBE0 single points without and with spin–orbit coupling, in the DFT code (10 atoms): 125 s on 8 vCPUs (AMD EPYC).", "CCSD(T) in a triple-zeta basis, and MP2 in a quadruple-zeta one, in the DFT code (10 atoms): 61 s on one H200.", "CCSD(T) in a triple-zeta basis, and MP2 in a quadruple-zeta one, in the DFT code, 2 runs (1 atoms): 3 s each on 4 vCPUs (AMD EPYC)."]}